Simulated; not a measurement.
{"formula": "RbLiSO4", "space_group": "P2_1/c", "property": "Seebeck coefficient against doping and temperature", "of": {"carriers": "holes"}, "method": {"name": "Boltzmann equation at a constant relaxation time, on r²SCAN's bands with spin–orbit coupling", "program": "The DFT code and BoltzTraP2 26.3.1", "known_error": "In our only tests with gaps over 1 eV in r²SCAN, on three oxides and TiCoSb, whose gaps reach 2.2 eV, it fell short of all 14 measured coefficients, typically by a third. Our checks add no k-points between the lines that a note describes, so a value can occasionally be off by several times what they show, above all where many bands cross near an edge, as in a supercell."}, "notes": ["Each mass is that of one parabolic band with as many holes and the same conductivity or Seebeck coefficient.", "The values without an axis are for grains of all orientations side by side. In so low a symmetry the axes are the conductivity's principal ones, which are found anew at each doping and temperature.", "While one sign of carrier conducts, the coefficient depends on how the relaxation time changes with energy, and not on its length. The second set of values has scattering in proportion to the density of states, which in doped crystals missed measurements by more, nearly always falling short, and sometimes had the wrong sign.", "Doping only moves the Fermi level in the static crystal's bands, which is crude at 10²¹ per cm³. Phonon drag and polarons are left out, and whether the crystal can be so doped or so heated isn't calculated.", "The remaining notes are on the crystal's structure and ground state.", "The gap in r²SCAN is typically 20 to 30% too narrow, by our tests."], "caution": "Some of these results are doubtful; see the notes after them.", "values": {"net_doping_per_cm3": [1e+18, 1e+19, 1e+20, 1e+21], "seebeck_coefficient_microvolt_per_K": {"300 K": [767, 568, 370, 174], "600 K": [837, 639, 441, 244], "900 K": [876, 677, 479, 281]}, "seebeck_coefficient_with_scattering_by_density_of_states_microvolt_per_K": {"300 K": [729, 531, 332, 134], "600 K": [802, 603, 405, 207], "900 K": [846, 648, 449, 251]}, "seebeck_coefficient_by_axis_microvolt_per_K": {"best conducting": {"300 K": [764, 566, 367, 168], "600 K": [828, 629, 431, 233], "900 K": [868, 669, 471, 273]}, "second": {"300 K": [766, 568, 370, 176], "600 K": [836, 638, 439, 242], "900 K": [873, 674, 476, 278]}, "third": {"300 K": [778, 579, 382, 192], "600 K": [868, 670, 472, 276], "900 K": [900, 702, 503, 305]}}, "conductivity_over_relaxation_time_1e18_per_ohm_m_s": {"300 K": [0.0019, 0.019, 0.19, 1.7], "600 K": [0.001, 0.01, 0.099, 0.92], "900 K": [0.00065, 0.0065, 0.064, 0.61]}, "conductivity_over_relaxation_time_by_axis_1e18_per_ohm_m_s": {"best conducting": {"300 K": [0.0028, 0.028, 0.28, 2.5], "600 K": [0.0014, 0.014, 0.14, 1.3], "900 K": [0.00087, 0.0087, 0.086, 0.82]}, "second": {"300 K": [0.0022, 0.022, 0.21, 1.9], "600 K": [0.0011, 0.011, 0.11, 1.0], "900 K": [0.00072, 0.0072, 0.071, 0.68]}, "third": {"300 K": [0.00076, 0.0076, 0.075, 0.67], "600 K": [0.00048, 0.0048, 0.048, 0.46], "900 K": [0.00036, 0.0036, 0.036, 0.34]}}, "fermi_level_below_the_valence_band_top_eV": {"300 K": [-0.18, -0.12, -0.06, 0.0], "600 K": [-0.42, -0.3, -0.18, -0.06], "900 K": [-0.68, -0.5, -0.33, -0.14]}, "conductivity_mass_in_electron_masses": {"300 K": [15, 15, 15, 17], "600 K": [28, 28, 28, 31], "900 K": [43, 44, 44, 46]}, "seebeck_mass_in_electron_masses": {"300 K": [8.3, 8.3, 8.2, 7.6], "600 K": [7.2, 7.2, 7.1, 6.9], "900 K": [6.4, 6.4, 6.4, 6.3]}, "highest_power_factor_over_relaxation_time_1e10_W_per_m_K2_s": {"300 K": 5.2, "600 K": 5.5, "900 K": 4.8}, "doping_at_that_power_factor_per_cm3": {"300 K": 9e+20, "600 K": 1e+21, "900 K": 1e+21}, "seebeck_coefficient_at_that_power_factor_microvolt_per_K": {"300 K": 187, "600 K": 244, "900 K": 281}, "gap_of_these_bands_eV": 6.11}, "structure": {"cell": {"a": 5.278, "b": 8.757, "c": 10.483, "beta": 119.88}, "sites": [["Rb", "4e", 0.0035, 0.0054, 0.2705], ["Li", "4e", 0.3343, 0.6804, 0.591], ["S", "4e", 0.3293, 0.2051, 0.076], ["O", "4e", 0.0444, 0.2353, 0.5503], ["O", "4e", 0.335, 0.0375, 0.0908], ["O", "4e", 0.3673, 0.2476, 0.9495], ["O", "4e", 0.4295, 0.7279, 0.788]], "relaxed_in": "r²SCAN", "starting_structure": "a measured one from the Crystallography Open Database"}, "ground_state": {"method": "r²SCAN", "program": "dft", "energy_above_hull_meV_per_atom": 0, "magnetic_order": "none"}, "notes_on_the_results": {"notes": ["The holes are so heavy that they may hop rather than move in bands, which the calculation assumes.", "The bands have a gap of 6.11 eV, against a gap of 6.11 eV without spin–orbit coupling.", "Within 0.3 eV of their top, the valence bands have maxima at the zone-boundary point k = (0.5, 0, 0) (one valley), at the zone-boundary point k = (0.5, 0, −0.5) (one valley, 0.05 eV lower), at the zone-boundary point k = (0.5, 0.5, 0) (one valley, 0.07 eV lower), at the zone-boundary point k = (0, 0.5, 0) (one valley, shared by 4 bands, 0.10 eV lower) and further off at other points. Here k is in the reciprocal axes of the conventional cell. Valleys with a barrier of under 15 meV between them count as one. Where two bands cross, the interpolation can make the crossing look like a valley.", "The sums count the calculated bands' states within 1.2 eV of the band edges, with BoltzTraP2's limit on the Fermi function's argument (fd._FD_XMAX) set to 60. For the second set, our script finds the mean squared velocity at each energy in bins of 0.005 meV, on up to eight randomly shifted k-meshes.", "BoltzTraP2 interpolated the bands from 368 k-points that symmetry leaves distinct, and misses further points near the edges by about 1 meV. The crystal's lattice planes lie up to 9.1 Å apart, so each k-point near a band edge was put on a line of 12 across the zone, at right angles to those planes. As a check, the sums were repeated with lines of half as many, and with a Fourier series that is smoother from one line to the next, each time with other random shifts. That changes the given tables of Seebeck coefficients and conductivities by 3% or less, with a coefficient's size taken as at least 86 μV/K and at most 500.", "The highest power factor is sought among the dopings of 10¹⁷ to 10²¹ per cm³ that give the coefficient the carriers' own sign, and leave the Fermi level within 0.5 eV of the gap. At 600 and 900 K it is still rising at one of those limits."]}, "run_times": {"this_property": ["r²SCAN+SOC single point with band energies, 3 runs (28 atoms, 24 k-points): from 33 s (bands at 32 k-points) to 82 s (bands at 86 k-points) on 16 vCPUs (AMD EPYC), summing to 2.6 min.", "r²SCAN+SOC single point with band energies, 2 runs (28 atoms, 24 k-points, bands at 128 k-points): 81 s to 4.1 min each on 16 vCPUs (Intel Xeon).", "BoltzTraP2, band interpolation and Boltzmann transport, 3 runs (28 atoms, 14 bands): from 18 s (245 irreducible k-points) to 23 s (368 irreducible k-points) on 4 vCPUs (AMD EPYC), summing to 62 s.", "BoltzTraP2, band interpolation and search for valleys (28 atoms, 14 bands, 118 irreducible k-points): 2 s on 4 vCPUs (Intel Xeon).", "Together these used 2.2 vCPU-hours."]}}